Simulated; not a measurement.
{"formula": "CsEuW2O8", "space_group": "C2/c", "property": "band gap", "method": {"name": "HSE06, without phonons or spin–orbit coupling", "program": "dft", "known_error": "We have no test on trivalent europium, whose empty 4f level may set the gap, and in our tests on three chalcogenides of divalent europium, whose gaps start from 4f levels, HSE06 was 1 to 1.5 eV narrower than the measured gap."}, "notes": ["Whether the gap is direct is judged in the zone of the magnetic cell, which is twice as large as the crystal's primitive cell and folds its bands.", "Spin–orbit coupling, which is left out, splits a partly filled f shell, and may change this gap markedly.", "The remaining notes are on the crystal's structure and ground state.", "r²SCAN puts Eu's filled 4f levels too high, which narrows the gap of a compound of divalent Eu or closes it, and its volume can be 5% too small. It also binds trivalent Eu too weakly, by about 0.6 eV for each Eu atom beyond its usual error, in our test against measurement.", "r²SCAN can choose the wrong magnetic order, or give one to a crystal that really has none."], "caution": "The crystal's structure or ground state is in some doubt; see the notes after the results.", "structure": {"cell": {"a": 10.793, "b": 10.719, "c": 7.663, "beta": 130.19}, "sites": [["Cs", "4e", 0, 0.196, 0.25], ["Eu", "4e", 0, 0.7721, 0.25], ["W", "8f", 0.1916, 0.4974, 0.7272], ["O", "8f", 0.024, 0.3946, 0.9717], ["O", "8f", 0.1355, 0.0773, 0.7029], ["O", "8f", 0.1847, 0.4338, 0.4313], ["O", "8f", 0.2292, 0.1558, 0.1367]], "relaxed_in": "r²SCAN", "starting_structure": "a calculated one from the Materials Project"}, "values": {"band_gap_eV": 2.98, "gap_type": "direct", "least_direct_gap_eV": 2.98, "band_gap_with_spin_orbit_eV": null}, "ground_state": {"method": "r²SCAN", "program": "dft", "energy_above_hull_meV_per_atom": 0, "band_gap_eV": 0.48, "band_gap_with_spin_orbit_eV": 0.5, "magnetic_order": "antiferromagnetic"}, "notes_on_the_results": {"notes": ["HSE06 with spin–orbit coupling isn't set up here for magnets. The change that the coupling makes in r²SCAN would leave a gap of 3.01 eV, but what it does to this partly filled shell there needn't hold in HSE06.", "The remaining notes are on the crystal's structure and ground state.", "Learned potentials relaxed some other structures of this formula and put them higher, and DFT didn't calculate them, so one may still be lower.", "Its Eu has a moment of about 6 μB, which marks it as trivalent, or nearly so. The real trivalent ion has no moment in its ground state, since its orbital moment, which is left out here, cancels its spin. r²SCAN also puts its one empty majority-spin 4f level at or just above the Fermi level, which closes any real gap or makes it far too narrow."]}, "run_times": {"this_property": ["HSE06 single point with band energies (48 atoms, 16 k-points, bands at 4 k-points, spin-polarised): 5.9 min on 32 vCPUs (Intel Xeon)."]}}